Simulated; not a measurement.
{"formula": "Au6InGa", "space_group": "P4/mmm", "property": "relaxed structure and formation energy", "method": {"name": "r²SCAN", "program": "dft", "known_error": "On alloys and other crystals with few anions or none in our tests, it missed measured formation enthalpies by 0.05 eV per atom and volumes by 1.5% on average. Its competing phases and elements may have used any of our builds. Put on one zero, their energies agreed within 0.13 meV per atom in nine of ten, but about one magnetic run in fifty ended in another state."}, "notes": ["A learned potential took the relaxation's first steps, and DFT finished it. No distortion of lower symmetry was looked for, except any that an order of spins or orbitals brings, so the crystal may be unstable against one.", "The values with spin–orbit coupling rest on a further run, with no atom moved. All the others leave it out.", "The hull is built from a list of measured and predicted phases of these elements, in the same method. Most of those were relaxed by a learned potential and then loosely by DFT, which in a few left the potential's cell as it was.", "In our tests the cohesive energies of 22 transition metals missed by 0.4 eV per atom on average, and a compound carries its elements' errors in proportion.", "The states at the Fermi level are averaged over about 0.1 eV.", "A label such as Au1 counts that element's sites, in the structure's order.", "The formation energy is relative to fcc Au, tetragonal In and α-Ga.", "Our list of phases has no other structure of this formula, so none was compared."], "structure": {"cell": {"a": 4.186, "c": 8.12}, "sites": [["Au", "1a", 0, 0, 0], ["Au", "1b", 0, 0, 0.5], ["Au", "4i", 0, 0.5, 0.2578], ["In", "1c", 0.5, 0.5, 0], ["Ga", "1d", 0.5, 0.5, 0.5]], "relaxed_in": "r²SCAN", "before_relaxation": {"source": "a calculated one from the Alexandria database", "space_group": "P4/mmm", "cell": {"a": 4.182, "c": 8.385}, "sites": [["Au", "1a", 0, 0, 0], ["Au", "1b", 0, 0, 0.5], ["Au", "4i", 0, 0.5, 0.2574], ["In", "1c", 0.5, 0.5, 0], ["Ga", "1d", 0.5, 0.5, 0.5]]}}, "values": {"formation_energy_eV_per_atom": -0.063, "energy_above_hull_meV_per_atom": 66, "cohesive_energy_eV_per_atom": 3.29, "band_gap_eV": 0.0, "states_at_fermi_level_per_eV_per_atom": 0.31, "unenhanced_sommerfeld_coefficient_mJ_per_K2_per_mol_of_atoms": 0.74, "density_g_per_cm3": 15.95, "volume_Å3_per_atom": 17.78, "magnetic_order": "none", "formation_energy_with_spin_orbit_eV_per_atom": -0.063, "band_gap_with_spin_orbit_eV": 0.0, "states_at_fermi_level_with_spin_orbit_per_eV_per_atom": 0.32, "dimensions_of_bonding": 3, "is_polar": false, "nearest_neighbours_Å": {"Au–Au": 2.87, "Au–Ga": 2.87, "Au–In": 2.96}, "neighbours": {"Au1": "4 In at 2.96 Å and 8 Au at 2.96 Å [cuboctahedron]", "Au2": "8 Au at 2.87 Å and 4 Ga at 2.96 Å [cuboctahedron]", "Au3": "8 Au (2 at 2.87 and 6 at 2.96 Å), 2 Ga at 2.87 Å and 2 In at 2.96 Å [cuboctahedron]", "In": "12 Au at 2.96 Å [cuboctahedron]", "Ga": "12 Au (8 at 2.87 and 4 at 2.96 Å) [cuboctahedron]"}, "lowest_mixture_of_other_formulas": [{"formula": "Au5In", "space_group": "R32", "share_of_atoms": 0.525, "formation_energy_eV_per_atom": -0.095, "structure_is_from": "Alexandria"}, {"formula": "Au3Ga2", "space_group": "Pnma", "share_of_atoms": 0.312, "formation_energy_eV_per_atom": -0.187, "structure_is_from": "Alexandria"}, {"formula": "Au10In3", "space_group": "P6_3/m", "share_of_atoms": 0.163, "formation_energy_eV_per_atom": -0.131, "structure_is_from": "the Materials Project"}], "energy_above_that_mixture_meV_per_atom": 66}, "notes_on_the_results": {"notes": ["No lower state came from starting with parallel spins."]}, "run_times": {"relaxation_and_ground_state": ["The learned potential PET-MAD, first guess at the structure, which DFT may not use (8 atoms): 13 s on 4 vCPUs (AMD EPYC).", "r²SCAN single point, 5 runs (8 atoms): from 8 s (216 k-points, light settings) to 16 s (576 k-points) on 4 vCPUs (AMD EPYC), summing to 55 s.", "r²SCAN relaxation (8 atoms, 294 k-points, 5 steps): 16 s on 4 vCPUs (AMD EPYC).", "r²SCAN relaxation (8 atoms, 576 k-points, 5 steps): 14 s on 16 vCPUs (AMD EPYC).", "r²SCAN single point with band energies (8 atoms, 294 k-points, bands at 160 k-points): 19 s on 4 vCPUs (AMD EPYC).", "r²SCAN single point with density of states (8 atoms, 128 k-points, 1,024-point k-mesh for the density of states): 18 s on 4 vCPUs (AMD EPYC).", "r²SCAN+SOC single point with density of states (8 atoms, 128 k-points, 1,024-point k-mesh for the density of states): 15 s on 16 vCPUs (AMD EPYC).", "Together these used 16 vCPU-minutes."]}}